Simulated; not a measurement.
{"formula": "Ga2SiS", "space_group": "I-42d", "property": "point defect", "of": {"defect": "Mg on Ga's site"}, "method": {"name": "r²SCAN supercell at one k-point, searched from several starting structures in PBEsol, corrected for its size, and set against HSE06's band edges", "program": "VASP 6.6.1, with our DFT code for the band edges and the permittivity, and pydefect 0.10.1 for the correction", "known_error": "Twenty-four acceptors' levels were 0.26 eV from measured ones on average, and mostly too deep; formation energies were 0.5 eV off for Schottky and Frenkel pairs, nearly all in halides, and a like calculation of neutral oxygen vacancies was 0.8 eV off."}, "notes": ["Charges from +1 to −1 were calculated, in a supercell of 48 atoms whose images lie 10.4 Å apart. There, at one mean-value k-point, away from Γ, VASP relaxed ten defect structures with PBEsol, and then, with r²SCAN, the best at each charge that the defect held. A relaxation stops, often at its first step in the second functional, once it is predicted to gain under 4 meV more in the first or 8 meV in the second, and that gain is counted. One that runs out of steps may have up to 50 meV left. The size correction (after Kumagai and Oba) uses a static permittivity of 13.5 to 14.8 by axis.", "The remaining notes are on the crystal's structure and ground state.", "The gap in r²SCAN is typically 20 to 30% too narrow, by our tests."], "caution": "Some of these results are doubtful; see the notes after them.", "values": {"host_band_gap_eV": 2.12, "stable_charges": [1, 0, -1], "transition_levels": [{"charges": "+1/0", "above_valence_band_eV": 0.18, "below_conduction_band_eV": 1.94}, {"charges": "0/-1", "above_valence_band_eV": 0.76, "below_conduction_band_eV": 1.35}], "formation_energy_with_fermi_level_at_valence_band_top_eV": {"+1": 1.94, "0": 2.11, "-1": 2.88}, "formation_energy_with_fermi_level_in_mid_gap_eV": 1.82, "growth_for_these_energies": {"favours_the_defect": "most", "chemical_potentials_from_elements_at_0_K_eV": {"Mg": -1.8, "Ga": 0.0}, "in_equilibrium_with": ["the phases into which the crystal would decompose, in its place", "solid GaS from the Materials Project", "solid MgS from the Materials Project"]}, "unpaired_electrons": {"+1": 0, "0": 1, "-1": 0}, "capture_of_a_carrier": {"charge_before": 0, "captures": "electron", "zero_phonon_line_eV": 1.35, "relaxation_energy_eV": 0.25, "mean_phonon_energy_meV": 34, "huang_rhys_factor": 7.3, "classical_barrier_to_nonradiative_capture_eV": 1.23, "emission_peak_if_radiative_eV": 1.1, "emission_width_at_300_K_eV": 0.28}}, "structure": {"cell": {"a": 5.536, "c": 11.236}, "sites": [["Ga", "8d", 0.2392, 0.25, 0.125], ["Si", "4a", 0, 0, 0], ["S", "4b", 0, 0, 0.5]], "relaxed_in": "r²SCAN", "starting_structure": "a calculated one from the Alexandria database"}, "ground_state": {"method": "r²SCAN", "program": "our DFT code", "energy_above_hull_meV_per_atom": 51, "magnetic_order": "none"}, "notes_on_the_results": {"notes": ["Aligned by the mean electrostatic potential, HSE06's valence-band top lies 0.23 eV below r²SCAN's, and its conduction-band bottom 0.19 eV above r²SCAN's, whose gap is 1.70 eV with the supercell's settings. Unless it is said below, a deep level stays put while those edges move, so its depth changes by that edge's shift.", "At a charge of −1, it has 2 S at 2.46 Å and 2 Si at 2.54 Å, where Ga had 2 Si at 2.38 Å and 2 S at 2.44 Å, and lies 0.3 Å off the site. At a charge of 0, with one unpaired electron and 49% of the atoms' spin on two Si, it has 2 S at 2.44 Å and 2 Si at 2.59 to 2.65 Å, where Ga had 2 Si at 2.38 Å and 2 S at 2.44 Å, and lies 0.4 Å off the site. At a charge of +1, it has 2 S at 2.37 Å and 2 Si at 2.67 to 2.81 Å, where Ga had 2 Si at 2.38 Å and 2 S at 2.44 Å, and lies 1.0 Å off the site.", "These energies put the crystal 51 meV per atom above its competing phases of other formulas, so it is taken as level with them, which narrows the chemical potentials' range or fixes them.", "At a charge of 0 the defect can capture an electron from the conduction-band bottom, which frees 1.35 eV. The atoms then move, by 2.0 amu^½ Å in mass-weighted distance, and give 0.25 eV to phonons, so the emission peaks at 1.10 eV. Of that relaxation, 0.05 eV is the correction for the cell's size, mostly for the ions' polarisation beyond it. The motion and its forces are only those within the cell. By the forces that set off that motion, the phonons' mean energy is 34 meV, and so the Huang–Rhys factor is 7.3. That makes the band 0.22 eV wide at half its height in the cold, and 0.28 eV at 300 K. The two states' parabolas cross 1.2 eV up, which is the classical barrier to capture without light. Any error in HSE06's gap passes into these energies. Stiff modes rule the phonons' mean energy, so the Huang–Rhys factor is a lower bound. In our tests in GaN, this method's emission peaks were 0.15 to 0.9 eV too low.", "No growth is in equilibrium with so unstable a crystal. Its own atoms' chemical potentials are on average 0.05 eV higher than those that are used, and one element's may be many times that, which would shift the formation energies, but not the levels.", "The level (+1/0) lies inside r²SCAN's own valence band, and would leave the gap if it moved with that edge to HSE06's. This Mg has no valence electron left to give once the defect's charge is −1, so at +1 the further holes are on the host's atoms. Only the nearest neighbours are listed, so longer bonds may be left out."]}, "run_times": {"this_property": ["Our DFT code, r²SCAN single point (8 atoms, 75 k-points): 6 s on 4 vCPUs (AMD EPYC).", "Our DFT code, HSE06 single point with band energies (8 atoms, 75 k-points, bands at 2 k-points): 42 s on 16 vCPUs (AMD EPYC).", "Our DFT code, r²SCAN single point with band energies (8 atoms, 147 k-points, bands at 4 k-points): 6 s on 4 vCPUs (Intel Xeon 6975P-C).", "Our DFT code, r²SCAN DFPT Γ-point phonons, permittivity and Born charges with their ground state (8 atoms, 5×5×5 k-mesh, 9×9×9 k-mesh for the density and further k-points of its own for the field's response): 46 s on 16 vCPUs (AMD EPYC).", "pydefect, finite-size charge corrections, 13 runs: 2 to 3 s each on 4 vCPUs (Intel Xeon), summing to 28 s.", "Its runs, timed or not, include those on the perfect crystal, and any on an element, but not those behind its hull of competing phases."]}}